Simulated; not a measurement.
{"formula": "C12H9Cl5FeN3P3", "space_group": "P2_1/m", "property": "Mössbauer parameters", "of": {"nucleus": "57Fe"}, "method": {"name": "r²SCAN+rVV10", "program": "dft", "known_error": "In our tests its isomer shifts missed 37 measured ones by 0.07 mm/s on average, and its splittings were typically a quarter off, but far more in FeSi, FeP and FeSe and where d orbitals are nearly degenerate."}, "notes": ["The parameters are for atoms at rest. Velocities are for the γ ray of 14.41 keV. The splitting has the sign of eQVzz, for the excited level's tabulated quadrupole moment Q of +160 mb (Stone, IAEA, INDC(NDS)-0833, 2021).", "The isomer shift is against α-iron, at room temperature, from the density at the nucleus by a straight line that is fitted to the measured shifts of 37 sites.", "The remaining notes are on the crystal's structure and ground state.", "In a crystal of molecules, the gap in r²SCAN+rVV10 was typically 35 to 45% narrower than by G₀W₀ in our tests."], "structure": {"cell": {"a": 8.073, "b": 8.975, "c": 13.247, "beta": 106.02}, "sites": [["Fe", "2e", 0.1476, 0.25, 0.4278], ["C", "2e", 0.3137, 0.25, 0.5762], ["C", "2e", 0.8125, 0.25, 0.6101], ["C", "2e", 0.855, 0.25, 0.5286], ["C", "2e", 0.9003, 0.25, 0.4343], ["C", "4f", 0.0112, 0.6706, 0.709], ["C", "4f", 0.0627, 0.6199, 0.6205], ["C", "4f", 0.3395, 0.1215, 0.5191], ["C", "4f", 0.3819, 0.1706, 0.4268], ["P", "2e", 0.8132, 0.25, 0.7388], ["P", "4f", 0.3764, 0.5967, 0.15], ["N", "2e", 0.5563, 0.25, 0.8833], ["N", "4f", 0.2638, 0.5987, 0.2305], ["H", "2e", 0.2746, 0.25, 0.648], ["H", "4f", 0.0295, 0.1, 0.2363], ["H", "4f", 0.0736, 0.5056, 0.5977], ["H", "4f", 0.3266, 0.0069, 0.5402], ["H", "4f", 0.4008, 0.0993, 0.3655], ["Cl", "2e", 0.0733, 0.25, 0.8138], ["Cl", "4f", 0.2491, 0.0149, 0.02], ["Cl", "4f", 0.4202, 0.5365, 0.792]], "relaxed_in": "r²SCAN+rVV10", "starting_structure": "a measured one from the Crystallography Open Database"}, "values": {"sites": {"Fe": {"isomer_shift_mm_per_s": 0.4, "quadrupole_splitting_mm_per_s": 1.8, "Vzz_1e21_V_per_m2": 10.6, "asymmetry": 0.31, "Vzz_axis": "at 36° to its shortest bond (to C)"}}}, "ground_state": {"method": "r²SCAN+rVV10", "program": "dft", "energy_above_hull_meV_per_atom": 311, "magnetic_order": "none"}, "notes_on_the_results": {"notes": ["By Löwdin's projections, Fe's d orbitals hold 6.87 electrons, and dxy + dx²−y² − (dxz + dyz)/2 − dz² is +0.59, with z along the axis of Vzz. These counts move charge from anions to cations, so they compare only between sites with like neighbours, and to about 0.03 electron. A positive imbalance makes Vzz more positive, but uneven p orbitals, which aren't counted, often outweigh it."]}, "run_times": {"this_property": ["r²SCAN+rVV10 single point with electric field gradients (66 atoms, 54 k-points): 47 s on 16 vCPUs (AMD EPYC).", "r²SCAN+rVV10 single point (66 atoms, 54 k-points): 46 s on 16 vCPUs (AMD EPYC).", "Together these used 25 vCPU-minutes."]}}